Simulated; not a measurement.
{"formula": "Sn2Sb2Te5", "space_group": "P-3m1", "property": "refractive index and optical absorption", "method": {"name": "r²SCAN+rVV10 by independent particles, moved to HSE06's gap, without excitons, local fields, phonons or spin–orbit coupling", "program": "dft", "known_error": "In our test on PbTe, whose gap spin–orbit coupling nearly closes, this method falsely made it a solar cell of 28% efficiency."}, "notes": ["Local fields would lower the index and the absorption most for light polarised perpendicular to its layers. In our tests on four layered semiconductors, that index less the one within the layers was 0.2 to 0.6 too high, so a large birefringence may be half the real one, and a small one many times too small or of the wrong sign. If p, d or f levels of Sb and Te form a band edge, spin–orbit coupling mixes them, which can brighten a weak or forbidden transition, though not one that parity forbids.", "The remaining notes are on the crystal's structure and ground state.", "Without spin–orbit coupling, a narrow gap in r²SCAN+rVV10 of a compound of Sb, Te, Hg or Tl can be too wide as well as too narrow.", "With spin–orbit coupling a gap in r²SCAN+rVV10 is usually too narrow, so it needn't be nearer the real one than the gap without."], "caution": "Some of these results are doubtful; see the notes after them.", "values": {"refractive_index_at_long_wavelengths": 6.74, "electronic_permittivity": 45.4, "refractive_index_at_589_nm": 3.84, "refractive_index_at_589_nm_by_polarisation": {"across c": 3.69, "along c": 4.12}, "birefringence_at_long_wavelengths": 0.486, "birefringence_at_589_nm": 0.43, "abbe_number": null, "onset_of_direct_absorption_at_1_per_μm_eV": 0.54, "onset_above_band_gap_eV": 0.1, "onset_of_direct_absorption_at_10_per_μm_eV": 0.9, "direct_absorption_at_589_nm_per_μm": 120, "efficiency_of_an_ideal_solar_cell_0.5_μm_thick_by_direct_absorption_percent": 11.6}, "structure": {"cell": {"a": 4.369, "c": 17.587}, "sites": [["Sn", "2d", "1/3", "2/3", 0.1076], ["Sb", "2c", 0, 0, 0.3246], ["Te", "1a", 0, 0, 0], ["Te", "2d", "1/3", "2/3", 0.4179], ["Te", "2d", "1/3", "2/3", 0.7872]], "relaxed_in": "r²SCAN+rVV10", "starting_structure": "a calculated one, made by putting other elements into a structure from the Materials Project or the Crystallography Open Database and relaxing it with the learned potential PET-OMat"}, "ground_state": {"method": "r²SCAN+rVV10", "program": "dft", "energy_above_hull_meV_per_atom": 2, "magnetic_order": "none"}, "notes_on_the_results": {"notes": ["Spin–orbit coupling takes much of HSE06's gap, so this spectrum, which lacks it, may be far from the real one.", "Every transition is moved up by 0.10 eV, which makes the least direct gap 0.44 eV, as in HSE06. That is also its band gap.", "The transition across r²SCAN+rVV10's least direct gap, at Γ, is weak: its Kane energy 2|p|²/m is 0.57 eV, as a mean over polarisations (0.00 across c and 1.7 along c). The first transition at that point whose mean Kane energy is 1 eV or more lies 0.07 eV higher.", "The polarisations' onsets lie close together: their spread, from where one reaches 1 per μm to where all do, is 0.06 eV.", "Up to 7 eV, the mean ε₂, smoothed, has a peak of 71 at 1.6 eV.", "Light of 589 nm lies above the direct gap, so the index there is the real part of a complex one, which we haven't tested and which can change fast with the wavelength. The mean index doesn't rise from 656 nm to 486, where it is 5.14 and 2.98, so it has no Abbe number.", "Sunlight (AM1.5G) offers 66.8 mA/cm² above the band gap of 0.44 eV, of which a film 500 nm thick on a mirror, with no reflection at its front, absorbs 65.3. With only the radiative loss of a perfect absorber with that gap, a film's efficiency would be 11.6%.", "Spin–orbit coupling, which is left out, narrows the least direct gap by 0.32 eV, and may move the onsets by as much. A solar cell's efficiency could be far from this one.", "Spin–orbit coupling may invert these bands, which would make this spectrum's edge false.", "The onsets share the error of HSE06's gap. In our tests on 27 semiconductors to which it gave under 1 eV, HSE06 missed the measured gap by 0.2 eV on average."]}, "run_times": {"this_property": ["HSE06 single point with band energies (9 atoms, 72 k-points, bands at 7 k-points): 51 s on 16 vCPUs (AMD EPYC).", "r²SCAN+rVV10 single point with independent-particle optics, 2 runs (9 atoms, 144 k-points): 23 s (1 k-point for the optics, 13 empty bands) and 4.5 min (51 empty bands) on 4 vCPUs (AMD EPYC).", "Together these used 33 vCPU-minutes."]}}